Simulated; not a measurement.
{"formula": "CsMoO2(NO3)3", "space_group": "C2", "property": "band gap under pressure", "method": {"name": "r²SCAN, from cells of slightly less and more volume with the shape and atoms relaxed, at 0 K", "program": "dft", "known_error": "In our tests of r²SCAN on nine mostly stiff crystals without moments, the gap's dE/d ln V was on average 1.0 eV from the measured one and its dE/dP 7 meV per GPa, though a soft crystal's error per GPa can be many times that."}, "notes": ["The remaining notes are on the crystal's structure and ground state.", "In a wide-gap oxide of Ti, V, Nb, Ta, Mo or W, the gap in r²SCAN is typically 0 to 15% below the measured edge of absorption, by our tests."], "caution": "Some of these results are doubtful; see the notes after them.", "values": {"gap_slope_with_pressure_meV_per_GPa": -1.7, "gap_slope_with_log_volume_eV": 0.02, "least_direct_gap_slope_with_log_volume_eV": 0.1, "hydrostatic_bulk_modulus_GPa": 11.3}, "structure": {"cell": {"a": 13.052, "b": 8.397, "c": 10.012, "beta": 114.56}, "sites": [["Cs", "2a", 0, 0, 0], ["Cs", "2b", 0, 0.3918, 0.5], ["Mo", "4c", 0.1951, 0.8877, 0.7113], ["N", "4c", 0.1243, 0.5866, 0.2161], ["N", "4c", 0.1535, 0.0261, 0.4169], ["N", "4c", 0.1765, 0.3521, 0.958], ["O", "4c", 0.0386, 0.6616, 0.1844], ["O", "4c", 0.0938, 0.2954, 0.8605], ["O", "4c", 0.0919, 0.9415, 0.7615], ["O", "4c", 0.115, 0.1327, 0.3281], ["O", "4c", 0.1363, 0.0444, 0.5402], ["O", "4c", 0.1458, 0.4621, 0.2998], ["O", "4c", 0.1543, 0.7141, 0.6192], ["O", "4c", 0.1939, 0.2998, 0.0955], ["O", "4c", 0.1997, 0.6189, 0.1718], ["O", "4c", 0.2029, 0.9084, 0.4047], ["O", "4c", 0.2422, 0.4457, 0.9457]], "relaxed_in": "r²SCAN", "starting_structure": "a calculated one from the Materials Project"}, "ground_state": {"method": "r²SCAN", "program": "dft", "energy_above_hull_meV_per_atom": 0, "band_gap_eV": 3.07, "magnetic_order": "none"}, "notes_on_the_results": {"notes": ["With 2% less and more volume (steps of 0.02 in ln V), and the shape and atoms relaxed, the pressure changes by +0.25 and −0.21 GPa, which is a bulk modulus of 11.3 GPa. Each 1% of volume changes a by 0.42%, b by 0.36% and c by 0.16%, and the angles too.", "The r²SCAN gap changes by −2 meV when squeezed and by −1 meV when stretched, so dE/d ln V is 0.02 eV and dE/dP is −1.7 meV per GPa. The two sides differ, so that slope is rough.", "The least direct gap changes by −2 meV when squeezed and by +2 meV when stretched, so its dE/d ln V is 0.10 eV and its dE/dP is −8.7 meV per GPa.", "A slope of under 1 eV in the volume is within the method's error, so even its sign is unsure."]}, "run_times": {"this_property": ["r²SCAN relaxation in a fixed cell, 9 runs (32 atoms, 72 k-points): from 37 s (5 steps) to 1.7 min (12 steps) on 16 vCPUs (AMD EPYC), summing to 10 min.", "r²SCAN single point with band energies, 3 runs (32 atoms, 18 k-points, bands at 50 k-points): 21 to 26 s each on 16 vCPUs (AMD EPYC), summing to 71 s.", "Together these used 3.0 vCPU-hours."]}}